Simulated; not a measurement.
{"formula": "Y3Rh3Ga8", "space_group": "Immm", "property": "Raman spectrum", "method": {"name": "harmonic modes at Γ, from force constants by perturbation theory in r²SCAN", "program": "The DFT code, with our own scripts for the modes and their symmetries", "known_error": "In our tests on 8 metals, half of 23 measured Raman lines were met within 2.1%, but three were 13 to 15% off."}, "notes": ["The lines' areas aren't calculated.", "The k-points can move a metal's low modes far: in our tests a denser mesh raised one by half in one metal, and made a large imaginary one real in another."], "caution": "Some of these results are doubtful; see the notes after them.", "structure": {"cell": {"a": 4.171, "b": 9.724, "c": 12.303}, "sites": [["Y", "2a", 0, 0, 0], ["Y", "4i", 0, 0, 0.3285], ["Rh", "2d", 0.5, 0, 0.5], ["Rh", "4h", 0, 0.2236, 0.5], ["Ga", "8l", 0, 0.2832, 0.122], ["Ga", "8l", 0, 0.3688, 0.3297]], "relaxed_in": "r²SCAN", "starting_structure": "a calculated one from the Materials Project"}, "values": {"lines_allowed_by_symmetry": 18, "strongest_line_cm-1": null, "strongest_line_percent_of_area": null, "strongest_line_efficiency_1e-9_per_cm_per_sr": null, "total_efficiency_1e-9_per_cm_per_sr": null, "lines": [{"frequency_cm-1": 76, "symmetry": "Ag", "kinetic_energy_and_motion": "Rh 49%, Ga 31%, Y 20%"}, {"frequency_cm-1": 83, "symmetry": "B3g", "kinetic_energy_and_motion": "Ga 74%, Rh 20%"}, {"frequency_cm-1": 92, "symmetry": "B1g", "kinetic_energy_and_motion": "Ga 66%, Rh 34%"}, {"frequency_cm-1": 103, "symmetry": "B3g", "kinetic_energy_and_motion": "Ga 55%, Y 42%"}, {"frequency_cm-1": 109, "symmetry": "B2g", "kinetic_energy_and_motion": "Ga 99%"}, {"frequency_cm-1": 130, "symmetry": "Ag", "kinetic_energy_and_motion": "Y 45%, Ga 33%, Rh 22%"}, {"frequency_cm-1": 131, "symmetry": "B2g", "kinetic_energy_and_motion": "Y 87%"}, {"frequency_cm-1": 131, "symmetry": "B3g", "kinetic_energy_and_motion": "Ga 77%, Rh 19%"}, {"frequency_cm-1": 133, "symmetry": "B1g", "kinetic_energy_and_motion": "Ga 59%, Rh 41%"}, {"frequency_cm-1": 146, "symmetry": "Ag", "kinetic_energy_and_motion": "Ga 79%, Rh 21%"}, {"frequency_cm-1": 163, "symmetry": "B3g", "kinetic_energy_and_motion": "Ga 86%"}, {"frequency_cm-1": 167, "symmetry": "Ag", "kinetic_energy_and_motion": "Ga 72%, Y 25%"}, {"frequency_cm-1": 177, "symmetry": "B3g", "kinetic_energy_and_motion": "Ga 51%, Y 32%, Rh 18%"}, {"frequency_cm-1": 192, "symmetry": "Ag", "kinetic_energy_and_motion": "Ga 94%"}, {"frequency_cm-1": 222, "symmetry": "B3g", "kinetic_energy_and_motion": "Ga 57%, Rh 40%"}, {"frequency_cm-1": 222, "symmetry": "B2g", "kinetic_energy_and_motion": "Ga 88%"}, {"frequency_cm-1": 226, "symmetry": "Ag", "kinetic_energy_and_motion": "Ga 92%"}, {"frequency_cm-1": 238, "symmetry": "B1g", "kinetic_energy_and_motion": "Ga 74%, Rh 26%"}], "optical_modes_by_where_symmetry_allows_them": {"Raman": "6Ag + 3B1g + 3B2g + 6B3g", "infrared": "7B1u + 7B2u + 5B3u", "neither Raman nor infrared": "2Au"}}, "ground_state": {"method": "r²SCAN", "program": "dft", "energy_above_hull_meV_per_atom": 43, "magnetic_order": "none"}, "notes_on_the_results": {"notes": ["In r²SCAN the crystal has no gap, so any laser would be in resonance.", "A separate calculation of its harmonic spectrum, by frozen waves, found no imaginary mode at its own wavevectors."]}, "run_times": {"this_property": ["r²SCAN DFPT Γ-point phonons with their ground state (14 atoms, 375 k-points): 27 min on 16 vCPUs (AMD EPYC)."]}}